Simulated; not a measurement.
{"formula": "TiNi14Cu", "space_group": "P4/mmm", "property": "Bader charges", "method": {"name": "r²SCAN, with Bader's analysis of the density", "program": "our DFT code", "known_error": "In our tests on over 100 crystals, our DFT code's and VASP's mean charges of an element differed by 0.01 e in the median, and by about 0.3 e at most, in perchlorates, where our DFT code's match a calculation with all the electrons."}, "notes": ["Sites are numbered by element in the order of the structure's list, and are given only where an element's atoms differ by 0.05 e or more.", "A Bader charge is not an oxidation state: in a salt it's usually smaller, and in an alloy it also counts how the atoms share the space.", "Our own script averages the atoms' charges, and gives any maximum of the density on a bond between two like atoms of a non-metal or metalloid to those atoms.", "Electrons between the atoms, as in an electride, count as an atom's unless the density has a maximum there.", "The remaining notes are on the crystal's structure and ground state.", "r²SCAN can give a metal moments that are too large, or that the real one lacks, and can choose the wrong order."], "values": {"mean_charges_e": {"Ti": 1.42, "Ni": -0.11, "Cu": 0.07}, "charges_of_unlike_sites_e": {"Ni1": 0.07, "Ni2": -0.02, "Ni3": -0.02, "Ni4": -0.23, "Ni5": -0.13}, "mean_basin_volumes_Å3": {"Ti": 8.7, "Ni": 11.0, "Cu": 10.5}}, "structure": {"cell": {"a": 4.963, "c": 7.023}, "sites": [["Ti", "1a", 0, 0, 0], ["Ni", "1b", 0, 0, 0.5], ["Ni", "1d", 0.5, 0.5, 0.5], ["Ni", "2e", 0, 0.5, 0.5], ["Ni", "2f", 0, 0.5, 0], ["Ni", "8r", 0.2515, 0.2515, 0.2549], ["Cu", "1c", 0.5, 0.5, 0]], "relaxed_in": "r²SCAN", "starting_structure": "a calculated one from the Alexandria database"}, "ground_state": {"method": "r²SCAN", "program": "our DFT code", "energy_above_hull_meV_per_atom": 51, "magnetic_order": "ferromagnetic"}, "run_times": {"this_property": ["Our DFT code, r²SCAN single point with Bader charges (16 atoms, 1,210 k-points, spin-polarised): 2.3 min on 16 vCPUs (Intel Xeon)."]}}